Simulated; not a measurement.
{"series": "A film of tetragonal (P4mm) BaTiO₃ (001), 17 cation planes thick, ending in TiO₂, at −1% strain, between two like electrodes", "what_changes": "both electrodes", "about": "These values are gathered from the members' own records, and the series may have further members that aren't given here. A pair of members is compared in the methods that have both. The methods disagree on it if two put it in opposite orders, each by more than any stated margin, and it's otherwise too close to tell if one is within that margin. Signs are counted likewise. A percentage is null where the mean size is within the margin. Agreement between methods doesn't show that they're right.", "quantities": [{"quantity": "the electron barrier at the top electrode, with the polarisation pointing towards it, with HSE06's band edges, in eV", "methods_and_checks": ["Each is a shorted, periodic stack at 0 K, relaxed in r²SCAN+rVV10 in VASP from one domain, with interfaces that the learned potential PET-MAD proposed. The other methods are single points on that structure. The electrodes are strained onto the film, by amounts and in cells that can differ between members. An alloy is one ordered arrangement. A stack with an electrode of pure Fe, Co or Ni has collinear spin, and any other has no spin, even if it's magnetic. A barrier is the distance from the Fermi level to the film's band edge, extrapolated to its outermost cations along the straight line of the electrostatic potential at its middle's atoms, whose slope is the field. In a polar (001) fluorite that line is fitted with a tail from each face, which falls to 31% a plane, so its field is the one that the middle would have without the faces' distortions. The values with HSE06's edges are r²SCAN+rVV10's, moved by HSE06's shift of the edge in the film's bulk, so for one bulk their changes are r²SCAN+rVV10's own. These ideal interfaces miss our marks against measured ones, which are rough, oxidised and full of defects. Our 52 barriers with HSE06's edges are a mean of 0.6 eV (28%) off, counting three that we couldn't calculate as wholly wrong, and their changes between electrodes 0.47 eV (94%), with 71% of signs right. In GaN the Fermi level always came out too near the valence band, by up to 1.2 eV. In our own tests, HSE06 in the whole stack differed from its edges alone by a mean of 0.15 eV, and by up to 0.7 (25%). An electrode twice as thick moved two stacks' barriers by up to 0.07 eV (3%), and Quantum ESPRESSO matched VASP's PBEsol barriers to a mean of 0.01 eV (under 1%). Faces of nearly the same energy can have very different barriers, and the search can miss a lower one. Between HfO₂, Hf₀.₅Zr₀.₅O₂ and ZrO₂ on one electrode, beyond the usual shift between those films, 30% of the barriers differed by over 0.25 eV (14% of their mean), and the worst by 2.5 eV, which can reverse the change on switching. So such a difference may come from the face that was found, and not from the film or electrode."]}, {"quantity": "the electron barrier at the top electrode, with the polarisation pointing towards it, in eV", "methods_and_checks": ["Each is a shorted, periodic stack at 0 K, relaxed in r²SCAN+rVV10 in VASP from one domain, with interfaces that the learned potential PET-MAD proposed. The other methods are single points on that structure. The electrodes are strained onto the film, by amounts and in cells that can differ between members. An alloy is one ordered arrangement. A stack with an electrode of pure Fe, Co or Ni has collinear spin, and any other has no spin, even if it's magnetic. A barrier is the distance from the Fermi level to the film's band edge, extrapolated to its outermost cations along the straight line of the electrostatic potential at its middle's atoms, whose slope is the field. In a polar (001) fluorite that line is fitted with a tail from each face, which falls to 31% a plane, so its field is the one that the middle would have without the faces' distortions. These ideal interfaces miss our marks against measured ones, which are rough, oxidised and full of defects. Our 52 barriers with HSE06's edges are a mean of 0.6 eV (28%) off, counting three that we couldn't calculate as wholly wrong, and their changes between electrodes 0.47 eV (94%), with 71% of signs right. In GaN the Fermi level always came out too near the valence band, by up to 1.2 eV. In our own tests, HSE06 in the whole stack differed from its edges alone by a mean of 0.15 eV, and by up to 0.7 (25%). An electrode twice as thick moved two stacks' barriers by up to 0.07 eV (3%), and Quantum ESPRESSO matched VASP's PBEsol barriers to a mean of 0.01 eV (under 1%). Faces of nearly the same energy can have very different barriers, and the search can miss a lower one. Between HfO₂, Hf₀.₅Zr₀.₅O₂ and ZrO₂ on one electrode, beyond the usual shift between those films, 30% of the barriers differed by over 0.25 eV (14% of their mean), and the worst by 2.5 eV, which can reverse the change on switching. So such a difference may come from the face that was found, and not from the film or electrode."]}, {"quantity": "the electron barrier at the top electrode, with the polarisation pointing away from it, with HSE06's band edges, in eV", "methods_and_checks": ["Each is a shorted, periodic stack at 0 K, relaxed in r²SCAN+rVV10 in VASP from one domain, with interfaces that the learned potential PET-MAD proposed. The other methods are single points on that structure. The electrodes are strained onto the film, by amounts and in cells that can differ between members. An alloy is one ordered arrangement. A stack with an electrode of pure Fe, Co or Ni has collinear spin, and any other has no spin, even if it's magnetic. A barrier is the distance from the Fermi level to the film's band edge, extrapolated to its outermost cations along the straight line of the electrostatic potential at its middle's atoms, whose slope is the field. In a polar (001) fluorite that line is fitted with a tail from each face, which falls to 31% a plane, so its field is the one that the middle would have without the faces' distortions. The values with HSE06's edges are r²SCAN+rVV10's, moved by HSE06's shift of the edge in the film's bulk, so for one bulk their changes are r²SCAN+rVV10's own. These ideal interfaces miss our marks against measured ones, which are rough, oxidised and full of defects. Our 52 barriers with HSE06's edges are a mean of 0.6 eV (28%) off, counting three that we couldn't calculate as wholly wrong, and their changes between electrodes 0.47 eV (94%), with 71% of signs right. In GaN the Fermi level always came out too near the valence band, by up to 1.2 eV. In our own tests, HSE06 in the whole stack differed from its edges alone by a mean of 0.15 eV, and by up to 0.7 (25%). An electrode twice as thick moved two stacks' barriers by up to 0.07 eV (3%), and Quantum ESPRESSO matched VASP's PBEsol barriers to a mean of 0.01 eV (under 1%). Faces of nearly the same energy can have very different barriers, and the search can miss a lower one. Between HfO₂, Hf₀.₅Zr₀.₅O₂ and ZrO₂ on one electrode, beyond the usual shift between those films, 30% of the barriers differed by over 0.25 eV (14% of their mean), and the worst by 2.5 eV, which can reverse the change on switching. So such a difference may come from the face that was found, and not from the film or electrode."], "members": [{"member": "Pt(001)", "note": "Its cell has 15 Å², with an electrode strained by up to 0%. It has doubts on the k-mesh. ", "HSE06's edges on r²SCAN+rVV10's line-up": 0.82}, {"member": "SrO-ended SrRuO₃(001)", "note": "Its cell has 15 Å², with an electrode strained by up to 0%. It has doubts on spin and carriers that may spill into the film in r²SCAN+rVV10.", "HSE06's edges on r²SCAN+rVV10's line-up": 1.65}]}, {"quantity": "the electron barrier at the top electrode, with the polarisation pointing away from it, in eV", "methods_and_checks": ["Each is a shorted, periodic stack at 0 K, relaxed in r²SCAN+rVV10 in VASP from one domain, with interfaces that the learned potential PET-MAD proposed. The other methods are single points on that structure. The electrodes are strained onto the film, by amounts and in cells that can differ between members. An alloy is one ordered arrangement. A stack with an electrode of pure Fe, Co or Ni has collinear spin, and any other has no spin, even if it's magnetic. A barrier is the distance from the Fermi level to the film's band edge, extrapolated to its outermost cations along the straight line of the electrostatic potential at its middle's atoms, whose slope is the field. In a polar (001) fluorite that line is fitted with a tail from each face, which falls to 31% a plane, so its field is the one that the middle would have without the faces' distortions. These ideal interfaces miss our marks against measured ones, which are rough, oxidised and full of defects. Our 52 barriers with HSE06's edges are a mean of 0.6 eV (28%) off, counting three that we couldn't calculate as wholly wrong, and their changes between electrodes 0.47 eV (94%), with 71% of signs right. In GaN the Fermi level always came out too near the valence band, by up to 1.2 eV. In our own tests, HSE06 in the whole stack differed from its edges alone by a mean of 0.15 eV, and by up to 0.7 (25%). An electrode twice as thick moved two stacks' barriers by up to 0.07 eV (3%), and Quantum ESPRESSO matched VASP's PBEsol barriers to a mean of 0.01 eV (under 1%). Faces of nearly the same energy can have very different barriers, and the search can miss a lower one. Between HfO₂, Hf₀.₅Zr₀.₅O₂ and ZrO₂ on one electrode, beyond the usual shift between those films, 30% of the barriers differed by over 0.25 eV (14% of their mean), and the worst by 2.5 eV, which can reverse the change on switching. So such a difference may come from the face that was found, and not from the film or electrode."], "members": [{"member": "Pt(001)", "note": "Its cell has 15 Å², with an electrode strained by up to 0%. It has doubts on the k-mesh. ", "r²SCAN+rVV10": 0.42, "PBEsol": 0.31, "LDA": 0.29, "RPBE": 0.34, "TASK": 0.56}, {"member": "SrO-ended SrRuO₃(001)", "note": "Its cell has 15 Å², with an electrode strained by up to 0%. It has doubts on spin and carriers that may spill into the film in r²SCAN+rVV10.", "r²SCAN+rVV10": 1.25, "PBEsol": 0.94, "LDA": 0.9, "RPBE": 1.02, "TASK": 1.46}], "agreement": {"margin": 0.05, "all methods": {"on_each_member's_sign": {"agree": 2, "disagree": 0}, "on_each_pair's_order": {"disagree": 0}}, "PBEsol against r²SCAN+rVV10": {"on_each_member's_sign": {"agree": 2, "disagree": 0}, "on_each_pair's_order": {"disagree": 0}, "mean_difference": -0.21, "mean_absolute_difference_as_percent_of_the_mean_size": 25.1, "mean_absolute_difference_in_changes_between_members_as_percent_of_their_mean_size": 24.1}, "LDA against r²SCAN+rVV10": {"on_each_member's_sign": {"agree": 2, "disagree": 0}, "on_each_pair's_order": {"disagree": 0}, "mean_difference": -0.24, "mean_absolute_difference_as_percent_of_the_mean_size": 28.7, "mean_absolute_difference_in_changes_between_members_as_percent_of_their_mean_size": 26.5}, "RPBE against r²SCAN+rVV10": {"on_each_member's_sign": {"agree": 2, "disagree": 0}, "on_each_pair's_order": {"disagree": 0}, "mean_difference": -0.155, "mean_absolute_difference_as_percent_of_the_mean_size": 18.6, "mean_absolute_difference_in_changes_between_members_as_percent_of_their_mean_size": 18.1}, "TASK against r²SCAN+rVV10": {"on_each_member's_sign": {"agree": 2, "disagree": 0}, "on_each_pair's_order": {"disagree": 0}, "mean_difference": 0.175, "mean_absolute_difference_as_percent_of_the_mean_size": 21.0, "mean_absolute_difference_in_changes_between_members_as_percent_of_their_mean_size": 8.4}}}, {"quantity": "the upward polarisation in the film's middle, as a share of the bulk's at the same strain, after relaxing from the upward state", "methods_and_checks": ["Each is a shorted, periodic stack at 0 K, relaxed in r²SCAN+rVV10 in VASP from one domain, with interfaces that the learned potential PET-MAD proposed. The other methods are single points on that structure. The electrodes are strained onto the film, by amounts and in cells that can differ between members. An alloy is one ordered arrangement. A stack with an electrode of pure Fe, Co or Ni has collinear spin, and any other has no spin, even if it's magnetic. The barriers' changes on switching also miss our mark. Eight are a mean of 0.7 eV (130%) from measured ones, which is worse than guessing no change. SrRuO₃'s screening length on BaTiO₃ is 2.1 and 3.4 times two measured ones. An electrode twice as thick moved two stacks' changes by 0.05 eV (14 and 10%). Faces of nearly the same energy can have very different barriers, and the search can miss a lower one. Between HfO₂, Hf₀.₅Zr₀.₅O₂ and ZrO₂ on one electrode, beyond the usual shift between those films, 30% of the barriers differed by over 0.25 eV (14% of their mean), and the worst by 2.5 eV, which can reverse the change on switching. So such a difference may come from the face that was found, and not from the film or electrode."], "members": [{"member": "Pt(001)", "note": "Its cell has 15 Å², with an electrode strained by up to 0%. It has doubts on the k-mesh. ", "r²SCAN+rVV10": 0.82}, {"member": "SrO-ended SrRuO₃(001)", "note": "Its cell has 15 Å², with an electrode strained by up to 0%. It has doubts on spin and carriers that may spill into the film in r²SCAN+rVV10.", "r²SCAN+rVV10": 0.72}]}, {"quantity": "the top electrode's electron barrier with the polarisation pointing away from it, less that with it pointing towards it, in eV", "methods_and_checks": ["Each is a shorted, periodic stack at 0 K, relaxed in r²SCAN+rVV10 in VASP from one domain, with interfaces that the learned potential PET-MAD proposed. The other methods are single points on that structure. The electrodes are strained onto the film, by amounts and in cells that can differ between members. An alloy is one ordered arrangement. A stack with an electrode of pure Fe, Co or Ni has collinear spin, and any other has no spin, even if it's magnetic. A barrier is the distance from the Fermi level to the film's band edge, extrapolated to its outermost cations along the straight line of the electrostatic potential at its middle's atoms, whose slope is the field. In a polar (001) fluorite that line is fitted with a tail from each face, which falls to 31% a plane, so its field is the one that the middle would have without the faces' distortions. A cubic electrode on a perovskite starts from one registry in both polarities, and otherwise each polarity has its own lowest interfaces. A change in their bonding can outweigh the imperfect screening, and reverse the sign. The barriers' changes on switching also miss our mark. Eight are a mean of 0.7 eV (130%) from measured ones, which is worse than guessing no change. SrRuO₃'s screening length on BaTiO₃ is 2.1 and 3.4 times two measured ones. An electrode twice as thick moved two stacks' changes by 0.05 eV (14 and 10%). Faces of nearly the same energy can have very different barriers, and the search can miss a lower one. Between HfO₂, Hf₀.₅Zr₀.₅O₂ and ZrO₂ on one electrode, beyond the usual shift between those films, 30% of the barriers differed by over 0.25 eV (14% of their mean), and the worst by 2.5 eV, which can reverse the change on switching. So such a difference may come from the face that was found, and not from the film or electrode."]}, {"quantity": "the top electrode's effective screening length, in Å", "methods_and_checks": ["Each is a shorted, periodic stack at 0 K, relaxed in r²SCAN+rVV10 in VASP from one domain, with interfaces that the learned potential PET-MAD proposed. The other methods are single points on that structure. The electrodes are strained onto the film, by amounts and in cells that can differ between members. An alloy is one ordered arrangement. A stack with an electrode of pure Fe, Co or Ni has collinear spin, and any other has no spin, even if it's magnetic. A barrier is the distance from the Fermi level to the film's band edge, extrapolated to its outermost cations along the straight line of the electrostatic potential at its middle's atoms, whose slope is the field. In a polar (001) fluorite that line is fitted with a tail from each face, which falls to 31% a plane, so its field is the one that the middle would have without the faces' distortions. The effective screening length is ε₀ times the barrier's change on switching, over the displacement field's. A cubic electrode on a perovskite starts from one registry in both polarities, and otherwise each polarity has its own lowest interfaces. A change in their bonding can outweigh the imperfect screening, and reverse the sign. The barriers' changes on switching also miss our mark. Eight are a mean of 0.7 eV (130%) from measured ones, which is worse than guessing no change. SrRuO₃'s screening length on BaTiO₃ is 2.1 and 3.4 times two measured ones. An electrode twice as thick moved two stacks' changes by 0.05 eV (14 and 10%). Faces of nearly the same energy can have very different barriers, and the search can miss a lower one. Between HfO₂, Hf₀.₅Zr₀.₅O₂ and ZrO₂ on one electrode, beyond the usual shift between those films, 30% of the barriers differed by over 0.25 eV (14% of their mean), and the worst by 2.5 eV, which can reverse the change on switching. So such a difference may come from the face that was found, and not from the film or electrode."]}, {"quantity": "the field along the polarisation, in MV/cm", "methods_and_checks": ["Each is a shorted, periodic stack at 0 K, relaxed in r²SCAN+rVV10 in VASP from one domain, with interfaces that the learned potential PET-MAD proposed. The other methods are single points on that structure. The electrodes are strained onto the film, by amounts and in cells that can differ between members. An alloy is one ordered arrangement. A stack with an electrode of pure Fe, Co or Ni has collinear spin, and any other has no spin, even if it's magnetic. A barrier is the distance from the Fermi level to the film's band edge, extrapolated to its outermost cations along the straight line of the electrostatic potential at its middle's atoms, whose slope is the field. In a polar (001) fluorite that line is fitted with a tail from each face, which falls to 31% a plane, so its field is the one that the middle would have without the faces' distortions. A cubic electrode on a perovskite starts from one registry in both polarities, and otherwise each polarity has its own lowest interfaces. A change in their bonding can outweigh the imperfect screening, and reverse the sign. The barriers' changes on switching also miss our mark. Eight are a mean of 0.7 eV (130%) from measured ones, which is worse than guessing no change. SrRuO₃'s screening length on BaTiO₃ is 2.1 and 3.4 times two measured ones. An electrode twice as thick moved two stacks' changes by 0.05 eV (14 and 10%). Faces of nearly the same energy can have very different barriers, and the search can miss a lower one. Between HfO₂, Hf₀.₅Zr₀.₅O₂ and ZrO₂ on one electrode, beyond the usual shift between those films, 30% of the barriers differed by over 0.25 eV (14% of their mean), and the worst by 2.5 eV, which can reverse the change on switching. So such a difference may come from the face that was found, and not from the film or electrode."]}]}